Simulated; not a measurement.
{"formula": "Na3AcNp2Te6", "space_group": "C2/m", "property": "refractive index and optical absorption", "method": {"name": "r²SCAN+rVV10 by independent particles, moved to HSE06's gap, without excitons, local fields, phonons or spin–orbit coupling", "program": "dft", "known_error": "We have no test on magnets, and in our tests on 54 other crystals with direct gaps over 1.2 eV, it missed the refractive index measured below the gap by 3% on average."}, "notes": ["Spin–orbit coupling, which is left out, splits a partly filled f shell, and may change the gap and this spectrum markedly.", "The onsets share the error of HSE06's gap. We have no test on such magnets, and in our tests on four magnetic dioxides of actinides HSE06 missed the measured gap by 0.3 eV on average.", "Coordinates of k are in the reciprocal axes of the conventional cell.", "The remaining notes are on the crystal's structure and ground state.", "A partly filled 5f shell has several states in r²SCAN, and a calculation can end in one that is up to 0.1 eV per atom above the lowest, with another gap and another ranking of the magnetic orders.", "The ground state's moments on neptunium are the spins alone, without the orbital moments that spin–orbit coupling brings. The real moments on neptunium, and their order, may be quite different, or they may vanish.", "With moments on an open 5f shell, the gap in r²SCAN+rVV10 was typically one to two thirds of HSE06's in our tests, both without spin–orbit coupling, which may narrow them.", "With spin–orbit coupling a gap in r²SCAN+rVV10 is usually too narrow, so it needn't be nearer the real one than the gap without.", "r²SCAN+rVV10 can choose the wrong magnetic order, or give one to a crystal that really has none."], "caution": "The crystal's structure or ground state is in some doubt; see the notes after the results.", "values": {"refractive_index_at_long_wavelengths": 2.58, "electronic_permittivity": 6.63, "refractive_index_at_589_nm": 3.1, "refractive_index_at_589_nm_by_polarisation": {"perpendicular to the ab plane": 2.7, "along a": 3.11, "along b": 3.46}, "birefringence_at_long_wavelengths": 0.255, "birefringence_at_589_nm": 0.758, "abbe_number": null, "onset_of_direct_absorption_at_1_per_μm_eV": 1.96, "onset_above_band_gap_eV": 0.55, "onset_of_direct_absorption_at_10_per_μm_eV": 2.22, "direct_absorption_at_589_nm_per_μm": 6.1, "efficiency_of_an_ideal_solar_cell_0.5_μm_thick_by_direct_absorption_percent": 15.8}, "structure": {"cell": {"a": 7.953, "b": 13.807, "c": 7.882, "beta": 109.81}, "sites": [["Na", "2a", 0, 0, 0], ["Na", "4g", 0, 0.3364, 0], ["Ac", "2d", 0, 0.5, 0.5], ["Np", "4h", 0, 0.1672, 0.5], ["Te", "4i", 0.236, 0, 0.7456], ["Te", "8j", 0.2452, 0.1726, 0.2548]], "relaxed_in": "r²SCAN+rVV10", "starting_structure": "a calculated one from the Alexandria database"}, "ground_state": {"method": "r²SCAN+rVV10", "program": "dft", "energy_above_hull_meV_per_atom": 3, "magnetic_order": "ferromagnetic", "kind_of_order_is_decided_in_this_method": false}, "notes_on_the_results": {"notes": ["Every transition is moved up by 0.74 eV, which makes the least direct gap 1.92 eV, as in HSE06. The band gap in HSE06 is 1.40 eV, and without phonons nothing is absorbed between the two.", "The transition across r²SCAN+rVV10's least direct gap, at the zone-boundary point k = (0, 1, 0), is allowed: its Kane energy 2|p|²/m is 1.03 eV, as a mean over polarisations. That is summed over the 2 transitions within about 0.03 eV of the lowest.", "Some polarisation reaches 1 per μm at 1.92 eV, and at 2.16 eV all of them do, a spread of 0.24 eV. The first polarisation lies along b and the last at 10° from c, 90° apart.", "Up to 9 eV, the mean ε₂, smoothed by 0.1 eV, has peaks of 3.0 at 2.4 eV, 6.9 at 3.9 eV and 10 at 6.5 eV.", "Light of 589 nm lies above the direct gap, so the index there is the real part of a complex one, which we haven't tested and which can change fast with the wavelength. The mean index doesn't rise from 656 nm to 486, where it is 2.95 and 2.77, so it has no Abbe number.", "Sunlight (AM1.5G) offers 32.7 mA/cm² above the band gap of 1.40 eV, of which a film 500 nm thick on a mirror, with no reflection at its front, absorbs 15.8 by direct transitions. With only the radiative loss of a perfect absorber with that gap, a film's efficiency would be 15.8%. With so indirect a gap a real film also absorbs with a phonon's help, as silicon does, and could be far more efficient.", "In a magnet one shift for all transitions is crude, and those within an ion's own shell, which colour many such crystals, are missing. With Np, spin–orbit coupling could lower the edge by anything from almost nothing to about 1.2 eV, and no value from this spectrum is corrected for that. If p, d or f levels of Np and Te form a band edge, spin–orbit coupling mixes them, which can shrink the spread between polarisations. r²SCAN+rVV10 misplaces the f levels of Np, so the transitions from or to them are unreliable.", "The remaining notes are on the crystal's structure and ground state.", "The magnetic order is undecided, since the states that were compared may fill their orbitals differently."]}, "run_times": {"this_property": ["HSE06 single point with band energies, 2 runs (12 atoms, 18 k-points, bands at 5 k-points, spin-polarised): 6.7 to 8.2 min each on 32 vCPUs (Intel Xeon).", "PBEsol+U single point, 2 runs (12 atoms, 8 k-points, spin-polarised): 38 s to 4.7 min each on 4 vCPUs (Intel Xeon).", "PBEsol+U search for the lowest filling of the orbitals (12 atoms, 8 k-points, spin-polarised, light settings): 4.1 min on 4 vCPUs (Intel Xeon).", "r²SCAN+rVV10 single point with independent-particle optics, 2 runs (12 atoms, 96 k-points, spin-polarised): 12 min (1 k-point for the optics, 57 empty bands) and 71 min (106 empty bands, k·p interpolation between the k-points) on 16 vCPUs (Intel Xeon).", "Together these used 31 vCPU-hours."]}}